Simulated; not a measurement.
{"formula": "Nb2CAs", "space_group": "P6_3/mmc", "property": "the elastic constants, and the bulk, shear and Young's moduli", "method": {"name": "small strains, starting from the crystal as relaxed in RPBE", "program": "our DFT code", "run_in": "RPBE", "as_run": ["Our DFT code strained the relaxed crystal, in RPBE."], "in_general": "The cell is strained slightly along each independent direction, its atoms are relaxed, and the elastic constants are read from the stresses, in the ground state's own method and magnetic order. The moduli are Hill's means for a dense polycrystal at 0 K. They say how a perfect crystal gives at first, and nothing of when it yields or breaks. Our DFT code, VASP or ABINIT gives the forces and stresses, and our own scripts fit the constants to them. Outside our DFT code they also relax the atoms, and they correct VASP's stress for its cutoff."}, "notes": ["Our DFT code strained the relaxed crystal, in RPBE."], "values": {"bulk_modulus_in_GPa": 196, "shear_modulus_in_GPa": 117, "Young's_modulus_in_GPa": 292}, "structure": {"cell": {"a": 3.352, "c": 12.05}, "sites": [["Nb", "4f", "1/3", "2/3", 0.5939], ["C", "2a", 0, 0, 0], ["As", "2c", "1/3", "2/3", 0.25]], "relaxed_in": "RPBE", "starting_structure": "a calculated one from the Materials Project"}, "notes_on_the_results": {"notes": ["Elastic constants in GPa (atoms relaxed under strains of about 2%, x along a and y in the plane of a and b): C₁₁ = 318, C₁₂ = 106, C₁₃ = 150, C₃₃ = 327, C₄₄ = 156.", "A polycrystal, by Hill's mean: bulk modulus 196 GPa, shear modulus 117 GPa, Young's modulus 292 GPa, Poisson's ratio 0.25."]}, "run_times": {"this_calculation": ["Our DFT code, RPBE relaxation in a fixed cell for the elastic constants, 4 runs (8 atoms, 2,400 k-points): from 7 s (3 steps) to 74 s (5 steps) on 16 vCPUs, summing to 2.2 min."]}}